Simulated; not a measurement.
{"formula": "BaSrZrO4", "space_group": "I4mm", "property": "electronic permittivity and Born charges", "method": {"name": "HSE06 perturbation theory, with the ions held, on the structure from r²SCAN", "program": "dft", "known_error": "In our tests of HSE06 on 19 crystals without moments, the electronic permittivity was typically 2% from the measured one, and at worst 35% too low."}, "notes": ["The indices and the reflectance, at normal incidence, hold well below the gap and above the vibrations, and the polarisability is by Clausius and Mossotti's relation. A single permittivity is a mean over directions, and the single index and the reflectance follow from the mean electronic permittivity. The principal indices are listed lowest first, and the birefringence is their spread.", "Tensors have x along a and y in the plane of a and b, and a Born tensor is that of the atom at its site's listed position, with a row for each direction of the field. An element's sites are numbered in the structure's order.", "The structure's stability wasn't tested in HSE06.", "The remaining notes are on the crystal's structure and ground state.", "The gap in r²SCAN is typically 20 to 30% too narrow, by our tests."], "caution": "Some of these results are doubtful; see the notes after them.", "structure": {"cell": {"a": 4.159, "c": 13.121}, "sites": [["Ba", "2a", 0, 0, 0], ["Sr", "2a", 0, 0, 0.2942], ["Zr", "2a", 0, 0, 0.6505], ["O", "2a", 0, 0, 0.4868], ["O", "2a", 0, 0, 0.8095], ["O", "4b", 0, 0.5, 0.1544]], "relaxed_in": "r²SCAN", "starting_structure": "a calculated one from the Alexandria database"}, "values": {"electronic_permittivity": 3.82, "refractive_index": 1.96, "principal_refractive_indices": [1.946, 1.946, 1.974], "birefringence": 0.028, "reflectance_below_the_gap": 0.104, "electronic_polarisability_Å3_per_formula_unit": 13.1, "electronic_permittivity_tensor": [[3.79, 0, 0], [0, 3.79, 0], [0, 0, 3.89]], "born_charges_e": [{"site": "Ba", "mean": 2.64, "tensor": [[2.46, 0, 0], [0, 2.46, 0], [0, 0, 3.01]]}, {"site": "Sr", "mean": 2.49, "tensor": [[2.37, 0, 0], [0, 2.37, 0], [0, 0, 2.74]]}, {"site": "Zr", "mean": 5.52, "tensor": [[5.71, 0, 0], [0, 5.71, 0], [0, 0, 5.13]]}, {"site": "O1", "mean": -2.57, "tensor": [[-2.16, 0, 0], [0, -2.16, 0], [0, 0, -3.4]]}, {"site": "O2", "mean": -2.59, "tensor": [[-1.88, 0, 0], [0, -1.88, 0], [0, 0, -4.01]]}, {"site": "O3", "mean": -2.75, "tensor": [[-4.55, 0, 0], [0, -1.96, 0], [0, 0, -1.73]]}]}, "ground_state": {"method": "r²SCAN", "program": "dft", "energy_above_hull_meV_per_atom": 48, "magnetic_order": "none"}, "notes_on_the_results": {"notes": ["Those differ slightly, which adds to the error of any difference between the runs, and can by itself fail a check.", "The field's first k-mesh was too coarse, so HSE06's response is from a finer one."]}, "run_times": {"this_property": ["HSE06 single point (7 atoms, 32 k-points): 6 s on 16 vCPUs (Intel Xeon).", "HSE06 DFPT permittivity and Born charges with their ground state (7 atoms, 32 k-points): 70 s on 16 vCPUs (AMD EPYC).", "HSE06 DFPT permittivity and Born charges with their ground state (7 atoms, 147 k-points, further k-points of its own for the field's response): 48 s on 16 vCPUs (AMD EPYC).", "Together these used 33 vCPU-minutes."]}}